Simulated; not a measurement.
{"subject": "Diffusion of one Ru adatom at an A step (with a square microfacet) of Hf(0001)", "series": ["Adatoms at an A step (with a square microfacet) of Hf(0001), in which the adatom changes", "Ru adatoms at an A step (with a square microfacet) of metals' close-packed faces, in which the substrate's metal changes"], "substrate": "The cell has Hf₁₀₈ and one adatom, in 9.48 × 22.45 Å at 90°, and is 25.9 Å high. It was cut from the hcp crystal (a = 3.160 Å in PBEsol, and r²SCAN+rVV10's c/a of 1.577), with close-packed rows along x, and its lowest 54 atoms are held. The slab is the vicinal (1 0 -1 8) face, whose straight steps have no kinks and lie only four or five rows apart. The clean slab was relaxed in each semilocal method, also from one random shake, which found nothing lower by over 0.02 eV. No other reconstruction was tried, whatever the real face does.", "method": {"PBEsol": "Plane-wave PAW in the DFT code, with a cutoff of 420 eV (the middle of a smooth one), 4 × 2 k-points shifted off Γ, Gaussian smearing of 0.15 eV extrapolated to zero, and a dipole correction. Sites and saddles were run without spin, unless a test of each found a lower magnetic state. Each site and saddle is converged to 0.03 eV/Å on DFT's own forces, and each saddle's DFT curvature along its path is negative or nearly zero, unless a doubt says otherwise. Forces had an SCF tolerance of 1e-6 eV an atom, which is looser than the default. Each energy had the default, and the program's search for lower electronic states. In a magnetic slab that search keeps the order of the slab's moments.", "r²SCAN+rVV10": "Converged in the same way at its own lattice constant (+0.8%), with a cutoff of 450 eV. Its points began at PBEsol's, and it had no search of its own for other sites or paths.", "RPBE": "Converged in the same way at its own lattice constant (+2.3%), with a cutoff of 420 eV. Its points began at PBEsol's, and it had no search of its own for other sites or paths.", "search": "The learned potential PET-MAD-S v1.6.0 and then PET-OMAD-S v1.0.0, corrected to this case's 43 PBEsol points, proposed the structures. From 21 unlike places it found 6 sites and traced 5 paths between sites, and 1 exchange with one surface atom, of which DFT followed the lowest if it came within about 0.6 eV of the hops. Every energy here is DFT's, but which sites a saddle joins, and the stability of each point in other directions, rest on that corrected potential.", "left_out": "The energies have no zero-point or thermal part, and no spin–orbit coupling. The cell is neutral, and the surface has no defects but those named."}, "known_errors": ["Against 5 measured barriers along steps, r²SCAN+rVV10's median error is 35% (0.27 eV), and against 10 measured Ehrlich–Schwoebel barriers it is 0.15 eV (120% of their mean size), with 0.68 eV the worst. PBEsol's are 39% and 136%, and RPBE's 30% and 98%. Always guessing the median measured value would err by 18% and 0.05 eV (44%), so both miss our marks. It was noticed afterwards that one measured descent probably counts from a trap at the step's brink. Counted so, r²SCAN+rVV10's median error falls to 0.10 eV (85%), which still misses. Real steps have kinks, at which descent can be easier. On flat faces, mostly of metals, r²SCAN+rVV10's barriers have a median error of 26% against 87 measurements, which misses our mark of 20%.", "Against 26 measured adsorption energies of metal atoms, nearly all on metals, r²SCAN+rVV10's median error is 26% (0.53 eV; always guessing the measured median gives 15%), and it binds too strongly in 21. That misses our mark of 10%.", "A harder search from other starts, begun on another potential, was made for 7 random cases of this sort (1 slower one had not ended, and may do worse). It changed none of 27 barriers by over 0.03 eV, and 1 more had a value in only one of the searches. Rearranged structures are only met by chance, and it met one over 0.1 eV below the usual search's lowest in none of those cases.", "In 4 random cases at steps, one more layer with a finer k-mesh and more vacuum changed barriers by a mean of 0.02 eV (4% of their mean size) and at most 0.05 eV, and adsorption energies by a mean of 0.01 eV (1% or less of their mean size) and at most 0.01 eV. It changed one case's Ehrlich–Schwoebel barriers by more, from +0.09 to -0.06 eV by a hop, and from -0.07 to -0.16 by exchange. Wider terraces weren't tried. "], "meanings": "An adsorption energy is from the clean slab and the free atom, and is negative where the atom binds. The terrace's hop runs along the step, between the first and second rows behind the edge's own. A barrier for descending counts from the lowest site at the brink, or from the terrace's if the brink has none. An Ehrlich–Schwoebel barrier is the descent's saddle less that of the terrace's hop. In an exchange the adatom takes the place of an atom of the edge, and pushes it out to the step's foot. Exchange on the terrace and along the foot isn't covered, though on some (100) faces it is the terrace's easier move.", "doubts": ["Some of these results are doubtful; see the notes after them."], "energies_eV": {"barrier for hopping on the terrace": {"PBEsol": 0.411, "r²SCAN+rVV10": 0.287, "RPBE": 0.322}, "barrier for hopping along the step's foot": {"PBEsol": 0.875, "r²SCAN+rVV10": 0.969, "RPBE": 0.865}, "barrier for descending by exchange": {"PBEsol": 0.418, "r²SCAN+rVV10": 0.522, "RPBE": 0.636}, "Ehrlich–Schwoebel barrier, by exchange": {"RPBE": 0.143}, "energy at the step's foot, from the terrace": {"r²SCAN+rVV10": -1.268, "RPBE": -0.932}, "adsorption energy at the step's foot": {"PBEsol": -8.643, "r²SCAN+rVV10": -7.715, "RPBE": -7.072}}, "agreement_between_methods": ["The barrier for hopping along the step's foot spans 0.104 eV among these 3 methods, or 12% of their mean size.", "They disagree on the sign of the Ehrlich–Schwoebel barrier, by a hop.", "They disagree on the sign of the Ehrlich–Schwoebel barrier, by exchange.", "The adsorption energy at the step's foot spans 1.571 eV among these 3 methods, or 20% of their mean size.", "Of descent by a hop and descent by exchange, descent by exchange is lower in PBEsol, r²SCAN+rVV10 and RPBE."], "rates_per_second": {"about": "At 25, 100, 250 and 400 °C, for crossing one copy of that saddle from the site that its barrier counts from, by transition-state theory with no tunnelling or recrossing. Every method takes PBEsol's prefactors, which treat the adatom alone, on a held slab, as a quantum harmonic oscillator. The prefactors haven't been checked against measurements, and an error of 0.1 eV in a barrier changes a rate 49-fold at 25 °C and 5.6-fold at 400 °C.", "hopping on the terrace": {"prefactor": "3.3e12, 3.2e12, 3.2e12, 3.2e12 (from vibrations of 2.9, 3.2 and 6.3 THz at the site, and 3.2 and 5.8 THz across the saddle)", "PBEsol": "3.7e5, 9.1e6, 3.5e8, 2.7e9", "r²SCAN+rVV10": "4.6e7, 4.3e8, 5.5e9, 2.3e10", "RPBE": "1.2e7, 1.4e8, 2.5e9, 1.2e10", "fastest_over_slowest": "1.2e2, 47, 16, 8.5"}, "hopping along the step's foot": {"prefactor": "3.5e12, 3.5e12, 3.5e12, 3.5e12 (from vibrations of 3.9, 4.2 and 4.8 THz at the site, and 3.7 and 5.9 THz across the saddle)", "PBEsol": "5.7e-3, 5.4e0, 1.3e4, 9.9e5", "r²SCAN+rVV10": "1.5e-4, 2.9e-1, 1.6e3, 2.0e5", "RPBE": "8.4e-3, 7.3e0, 1.6e4, 1.2e6", "fastest_over_slowest": "57, 25, 10, 6"}, "descending by a hop": {"prefactor": "3.3e12, 3.2e12, 3.2e12, 3.2e12 (assumed to be that for hopping on the terrace, so these rates may be tenfold off or more)", "PBEsol": "3.7e3, 2.3e5, 2.6e7, 3.5e8", "r²SCAN+rVV10": "3.9e2, 3.8e4, 7.1e6, 1.3e8", "RPBE": "2.8e0, 7.3e2, 4.3e5, 1.4e7", "fastest_over_slowest": "1.3e3, 3.2e2, 61, 24"}, "descending by exchange": {"prefactor": "3.3e12, 3.2e12, 3.2e12, 3.2e12 (assumed to be that for hopping on the terrace, so these rates may be tenfold off or more)", "PBEsol": "2.8e5, 7.3e6, 3.0e8, 2.4e9", "r²SCAN+rVV10": "4.9e3, 2.9e5, 3.0e7, 4.0e8", "RPBE": "5.8e1, 8.3e3, 2.4e6, 5.6e7", "fastest_over_slowest": "4.8e3, 8.8e2, 1.3e2, 43"}}, "sites_and_saddles_in_PBEsol": {"terrace site": {"nearest_neighbours_A": "2 Hf at 2.46, 1 Hf at 2.51", "distance_beyond_the_edge's_row_A": -4.49, "height_over_the_edge's_row_A": 1.78, "most_displaced_atom_of_the_slab": "Hf, by 0.09 Å", "adatom's_Hirshfeld_moment_muB": 0.0, "change_in_the_work_function_eV": 0.0, "atoms_around_the_adatom_A": "Ru 0.00 0.00 0.00; Hf 1.56 -0.44 -1.85; Hf -1.56 -0.44 -1.85; Hf 0.00 2.18 -1.23; Hf 0.00 -3.09 -2.32; Hf 3.13 2.25 -1.22; Hf -3.13 2.25 -1.22"}, "saddle on the terrace": {"energy_over_the_terrace_site_eV": 0.411, "nearest_neighbours_A": "1 Hf at 2.42, 2 Hf at 2.54", "distance_beyond_the_edge's_row_A": -3.71, "height_over_the_edge's_row_A": 1.74, "most_displaced_atom_of_the_slab": "Hf, by 0.14 Å", "adatom's_Hirshfeld_moment_muB": 0.0, "change_in_the_work_function_eV": -0.01, "adatom's_rough_share_of_the_motion_along_the_path": 0.7, "atoms_around_the_adatom_A": "Ru 0.00 0.00 0.00; Hf 0.00 -1.21 -2.09; Hf -1.56 1.51 -1.31; Hf 1.57 1.50 -1.31; Hf -3.16 -1.24 -1.91; Hf 3.17 -1.25 -1.91; Hf 0.00 1.15 -3.99; Hf 0.01 4.08 -0.85"}, "site at the brink": {"energy_over_the_terrace_site_eV": -0.158, "nearest_neighbours_A": "1 Hf at 2.39, 2 Hf at 2.50", "distance_beyond_the_edge's_row_A": -1.47, "height_over_the_edge's_row_A": 1.7, "most_displaced_atom_of_the_slab": "Hf, by 0.18 Å", "adatom's_Hirshfeld_moment_muB": 0.0, "change_in_the_work_function_eV": 0.04, "atoms_around_the_adatom_A": "Ru 0.00 0.00 0.00; Hf 0.00 1.99 -1.32; Hf 1.54 -0.68 -1.85; Hf -1.54 -0.68 -1.85; Hf 3.15 1.77 -1.28; Hf -3.15 1.77 -1.28; Hf 0.00 -3.40 -2.40"}, "saddle of the descent by a hop": {"energy_over_the_terrace_site_eV": 0.371, "nearest_neighbours_A": "1 Hf at 2.46, 1 Hf at 2.48, 1 Hf at 2.54, 1 Hf at 2.60, 1 Hf at 2.64", "distance_beyond_the_edge's_row_A": 1.3, "height_over_the_edge's_row_A": -0.61, "most_displaced_atom_of_the_slab": "Hf, by 1.70 Å, with its neighbours 1 Ru at 2.48, 1 Hf at 2.73, 1 Hf at 2.92, 1 Hf at 3.08, 1 Hf at 3.11 Å", "adatom's_Hirshfeld_moment_muB": 0.0, "change_in_the_work_function_eV": -0.01, "adatom's_rough_share_of_the_motion_along_the_path": 0.5, "atoms_around_the_adatom_A": "Ru 0.00 0.00 0.00; Hf 1.94 -1.45 0.45; Hf -2.39 -0.11 0.63; Hf -1.36 1.20 -1.77; Hf 1.86 1.01 -1.51; Hf 0.18 -1.60 -2.10; Hf 0.29 3.64 -0.91; Hf -2.89 -1.59 -2.06; Hf 0.21 -3.99 -0.27"}, "saddle of the descent by exchange": {"energy_over_the_terrace_site_eV": 0.26, "nearest_neighbours_A": "1 Hf at 2.43, 1 Hf at 2.46, 1 Hf at 2.53, 1 Hf at 2.72, 1 Hf at 2.79", "distance_beyond_the_edge's_row_A": -0.78, "height_over_the_edge's_row_A": 0.72, "most_displaced_atom_of_the_slab": "Hf, by 1.25 Å, with its neighbours 1 Ru at 2.46, 1 Hf at 2.73, 1 Hf at 2.98, 1 Hf at 3.04, 1 Hf at 3.21 Å", "adatom's_Hirshfeld_moment_muB": 0.0, "change_in_the_work_function_eV": 0.05, "adatom's_rough_share_of_the_motion_along_the_path": 0.52, "atoms_around_the_adatom_A": "Ru 0.00 0.00 0.00; Hf 0.99 -1.99 -0.99; Hf -1.27 2.05 -0.48; Hf 2.36 0.87 -0.28; Hf -2.12 -1.37 -1.01; Hf 0.61 0.63 -2.65; Hf -2.42 0.79 -2.99; Hf -4.02 0.91 -0.48; Hf -0.71 -2.05 -3.58"}, "site at the step's foot": {"nearest_neighbours_A": "2 Hf at 2.53, 2 Hf at 2.55", "distance_beyond_the_edge's_row_A": 2.01, "height_over_the_edge's_row_A": -0.43, "most_displaced_atom_of_the_slab": "Hf, by 0.11 Å", "adatom's_Hirshfeld_moment_muB": 0.0, "change_in_the_work_function_eV": 0.06, "atoms_around_the_adatom_A": "Ru 0.00 0.00 0.00; Hf 1.61 0.41 -1.90; Hf -1.62 0.41 -1.90; Hf 1.58 -2.00 0.05; Hf -1.58 -2.00 0.05; Hf 0.00 2.99 -1.26; Hf 0.00 -2.19 -2.42"}, "saddle along the step's foot": {"energy_over_the_terrace_site_eV": -0.242, "nearest_neighbours_A": "1 Hf at 2.39, 1 Hf at 2.49, 1 Hf at 2.85", "distance_beyond_the_edge's_row_A": 3.23, "height_over_the_edge's_row_A": -0.72, "most_displaced_atom_of_the_slab": "Hf, by 0.38 Å", "adatom's_Hirshfeld_moment_muB": 0.0, "change_in_the_work_function_eV": 0.02, "adatom's_rough_share_of_the_motion_along_the_path": 0.84, "atoms_around_the_adatom_A": "Ru 0.00 0.00 0.00; Hf -0.56 -0.86 -2.16; Hf 1.10 1.82 -1.30; Hf -1.99 1.69 -1.16; Hf -0.45 -2.93 -0.09; Hf 2.44 -0.88 -1.66"}}, "clean_surface": {"work_function_eV": {"PBEsol": 4.02, "r²SCAN+rVV10": 4.0, "RPBE": 3.8}, "largest_Hirshfeld_moment_of_an_atom_muB": {"PBEsol": 0.0, "r²SCAN+rVV10": 0.83, "RPBE": 0.3}}, "free_atom": {"moment_muB": {"PBEsol": 4.0, "r²SCAN+rVV10": 4.0, "RPBE": 4.0}}, "notes_on_the_results": {"doubts": ["For the clean slab, the program warned in r²SCAN+rVV10 that a lower magnetic order may exist.", "For the saddle of the descent by a hop, the program warned in RPBE that it couldn't confirm the electronic state as the lowest.", "The clean slab is magnetic in r²SCAN+rVV10 (up to 0.83 μB on an atom) and RPBE (up to 0.30 μB on an atom), but not in PBEsol. That magnetism may be an error of the functional, which its values then carry."]}, "run_times": ["r²SCAN+rVV10 relaxation of a bulk metal in the DFT code (2 atoms): 16 s on 8 vCPUs (AMD EPYC).", "r²SCAN+rVV10 relaxation of a clean slab (108 atoms): 585 s on one H100.", "PBEsol relaxation of a bulk metal in the DFT code (2 atoms): 10 s on 8 vCPUs (AMD EPYC).", "PBEsol relaxation of a clean slab, 2 runs (108 atoms): 28 to 57 s each on one H100.", "search for sites and paths on the learned potential PET-MAD-S v1.6.0 (109 atoms): 435 s on 8 vCPUs (AMD EPYC).", "PBEsol single points that steer the search in the DFT code, 7 runs (109 atoms): 28 to 54 s each on one H100.", "search for sites and paths on the learned potential PET-OMAD-S v1.0.0, corrected to the DFT points so far, 4 runs (109 atoms): 213 to 732 s each on 8 vCPUs (AMD EPYC, Intel Xeon).", "PBEsol points that settle a minimum, and its search for lower states, in the DFT code, 4 runs (109 atoms): 71 to 93 s each on one H100.", "PBEsol points that settle a saddle, and its search for lower states, in the DFT code, 5 runs (109 atoms): 85 to 101 s each on one H100.", "PBEsol single point of a clean slab, with the search for lower states, in the DFT code (108 atoms): 55 s on one H100.", "PBEsol states of a free atom in the DFT code (1 atoms): 14 s on 8 vCPUs (AMD EPYC).", "PBEsol single points for the adatom's vibrations in the DFT code, 4 runs (109 atoms): 46 to 51 s each on one H100.", "r²SCAN+rVV10 single point of a clean slab, with the search for lower states, in the DFT code (108 atoms): 135 s on one H100.", "r²SCAN+rVV10 states of a free atom in the DFT code (1 atoms): 40 s on 8 vCPUs (AMD EPYC).", "r²SCAN+rVV10 points that settle a minimum, and its search for lower states, in the DFT code, 3 runs (109 atoms): 215 to 248 s each on one H100.", "r²SCAN+rVV10 points that settle a saddle, and its search for lower states, in the DFT code, 4 runs (109 atoms): 238 to 325 s each on one H100.", "RPBE relaxation of a bulk metal in the DFT code (2 atoms): 22 s on 8 vCPUs (AMD EPYC).", "RPBE relaxation of a clean slab, 2 runs (108 atoms): 113 to 248 s each on one H100.", "RPBE single point of a clean slab, with the search for lower states, in the DFT code (108 atoms): 318 s on one H100.", "RPBE states of a free atom in the DFT code (1 atoms): 16 s on 8 vCPUs (AMD EPYC).", "RPBE points that settle a minimum, and its search for lower states, in the DFT code, 3 runs (109 atoms): 220 to 414 s each on one H100.", "RPBE points that settle a saddle, and its search for lower states, in the DFT code, 4 runs (109 atoms): 277 to 571 s each on one H100."]}